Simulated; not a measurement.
{"what": "the Al 2p and O 1s XPS lines at a defect", "defect": "a vacancy of O", "place": "3.8 Å into the amorphous Al₂O₃ from interface 2, the lower (001) face of Si under Al₂O₃", "stack": "Al₂O₃ on Si(001)", "model": "The clean cell has 255 atoms and is 10.9 × 10.9 Å in the plane. It repeats 17 Å of Si and 15 Å of amorphous Al₂O₃, with no vacuum. The cell is a periodic stack of 17 Å of Si(001), at its own r²SCAN lattice in the plane, and 15 Å of amorphous Al₂O₃, of about 3.2 g/cm³. The channel's two faces have 24 Si–O and 4 Si–H bonds, and 2 Si–Si between their own atoms. The film has just enough oxygen to close every shell. The learned potentials NEP89 and PET-MAD melted the film and cooled it over about 110 ps, with restraints that kept the faces' chosen bonds, the layers and a small dipole, and kept it from crystallising. It was chosen from several such quenches for a clean gap and a weak field in the channel, in r²SCAN. r²SCAN made and undid 12 defects in it, to let it settle, and relaxed its atoms and its period. A real interface has many local structures, and this is only one model. The disorder of so small a cell leaves a built-in field of about 0.7 V/nm in the film, in HSE06, which shifts its levels with depth.", "method": "XPS binding energies by ΔSCF in VASP 6.6.1, with plane waves to 420 eV and PAW potentials, in the screened hybrid HSE06, the meta-GGA r²SCAN and the GGA PBEsol, each self-consistent. A binding energy is the total energy with one core electron taken from one atom, less the ground state's, with the atoms held. The valence electrons relax about the hole. The hole is spherical and has no spin, and the other core electrons are frozen, so there are no multiplets, spin–orbit splittings, satellites or widths. The structures were relaxed beforehand in our DFT code's HSE06. The runs have the one k-point (¼, ¼, ¼). The electron leaves the cell, and the hole's periodic images are removed by this study's own solution of Komsa and Pasquarello's model, with the layers' calculated optical permittivities. That leaves a lone hole at its nearest interface, with the thick layer on each side going on for ever, and with any layer of under 8.5 Å between them as it is. No layer has free carriers. The defect has the lowest form that a search found near its site, from starts that were built by rule or proposed by learned potentials. It's named as it was built, and its bonds show what it became. Only a few of the added and near atoms have a hole. Most near ones were picked for a bond to an added atom or for the largest change of their potential in our DFT code, so they aren't typical. Each charge has the spin that a search for lower electronic states found in our DFT code, and keeps it with the hole. Of the charges that stayed at the defect, those given are up to three that HSE06 has lowest as the Fermi level crosses the gap of Si, with the one at its top, and the neutral one of a bare O vacancy. None under −4 was tried, and those over +4 only for some impurities and added protons. The defect's own images are removed by that model too, with static permittivities, and its cell is lined up with the clean stack at the far atoms. The PAW files are Al_GW, H, O and Si_GW. VASP's warning from BRMIX comes once, as a charged cell's run starts from neutral atoms' densities, and is harmless there. Where mixing didn't settle, a run went on by direct minimisation, and any error from FEXCP is that first try's.", "known_errors": "Against measurements, this study's HSE06 values (r²SCAN's at metals) were off on average by 0.32 eV (28.4%) in 55 shifts of atoms at interfaces or defects (with the right sign in 50 of the 51 of 0.3 eV or more), 0.33 eV (12.1%) in 16 shifts between layers (with the right sign in 16 of the 16 of 0.3 eV or more) and 0.42 eV (42% of a typical shift of 1 eV) in 38 lines counted from another element's or from a metal's Fermi level. Our marks are 25% with nine right signs in ten for each of the first two groups, and 0.5 eV for the third. By those, the first misses. Without GeO₂'s values, whose miss led us to change Ge's PAW file, the first group was 0.29 eV (26.6%) off, and the first misses. 49 more measured values have no calculated one. A measured peak's assignment to a bonding is itself often inferred, and some were measured on another shell, as Ga's and Ge's 3d. Of the shifts in the first two groups, O's 12 were 0.50 eV (32.1%) off. As a test of the frozen core, HSE06's shifts between gas molecules were set against all-electron ΔSCF in PySCF: Al 2p was, on average over 2 shifts, 0.15 eV (12%) off; O 1s was, on average over 15 shifts, 0.02 eV (1%) off. In r²SCAN, a cell of twice the area moved six shifts in three clean stacks by up to 0.04 eV (4% of a shift of 1 eV), and a 4 × 4 mesh of k-points by up to 0.01. A shift between two layers includes this model's interface dipole. Its error can only be judged from the band offsets, which have the functional's own error too. In our DFT code's HSE06 its barrier for holes from Si into amorphous Al₂O₃, as a mean over its interfaces, is 0.44 eV (14%) under the median of 4 laboratories' measurements, which span 0.8 eV. Over this study's defects the size checks average 0.02, 0.03 and 0.07 eV at charges 0, ±1 and ±2 (about 9, 3 and 6% of the initial-state changes), though far-reaching forms have none. At ±3 and ±4, where few have one, the correction for the defect's images averages 0.4 eV (25%). No higher charge has one, so those are the least sure. ", "notes": ["With the defect in charge +2, 11 bonds beyond the defect's own atoms have formed or broken, so the changes include a rearrangement of the stack.", "With the defect in charge 0, 4 bonds beyond the defect's own atoms have formed or broken, so the changes include a rearrangement of the stack.", "No value is given where a run didn't converge or gave no result. That is so in HSE06 for Al210 in charge +2.", "No value is given where the hole pulls an empty level under the filled ones, and draws electrons into it, which sudden photoemission need not do. That is so in r²SCAN and PBEsol for Al210 in charge +2, and in HSE06, r²SCAN and PBEsol for O188 in charge +2.", "A hole and its periodic images can pull an empty level under the filled ones, and the lowest state then has electrons in that level, which sudden photoemission need not put there. Where that happened or was likely, or the run didn't settle, the value is instead that of the state which direct minimisation reaches from the ground state's orbitals, with no empty bands, of which VASP warns. That is so in r²SCAN and PBEsol for O198 in charge +2, and in PBEsol for O142 in charge +2."], "conventions": "A shift is positive where the binding energy is higher, and counts from a layer's mean line in the clean stack: Al 2p and O 1s from that of the amorphous Al₂O₃. A mean line is that of the layer's regular inner atoms, with their mean initial state and the mean screening of up to three of them. A shift's initial-state part is that of the core's Kohn–Sham level in the ground state, and its final-state part is the rest, which comes from how the hole is screened. Each binding energy is calculated as a difference from the same line in a gas, and put on an absolute scale by the measured Al 2p at 79.33 eV in Al(C₅H₇O₂)₃ (as given in Schaaf, Lawrence Berkeley Laboratory preprint LBL-4176, 1975, on an old scale that is probably about 0.2 eV low) and O 1s at 539.9 eV in H₂O (as given in Huang, J. Chem. Theory Comput., 20, 7990, 2024). A shift uses no measured value. The valence edge of Si is its bulk's, at the layer's middle in the clean stack, in each functional's own bands, and a crystal's includes spin–orbit coupling. Its distance from this cell's last filled level is our DFT code's, with r²SCAN's for PBEsol. A measurement from the Fermi level is higher by that level's height over the edge. An IAO charge is an atom's charge in our DFT code's intrinsic atomic orbitals, in HSE06, without the hole. Atoms keep their numbers in the clean stack. A depth counts from the plane that divides two layers, which an interface's own atoms can lie on either side of. Interface 1 is the upper (001) face of Si under Al₂O₃. Interface 2 is the lower (001) face of Si under Al₂O₃. Added atoms follow the last. A change is an atom's binding energy with the defect, less its own in the clean stack. Places in Å count from the defect's centre, with z across the layers. In the model of the images the defect is three Gaussian charges of either sign, at that centre and 4 Å above and below it, which add up to its own and are fitted to the far atoms' levels. A size check is what a cell of twice the area, relaxed again, would add to a line's initial-state part, going by the potential at that atom in our DFT code's HSE06. The values don't include it.", "mean_lines_of_the_clean_stack": [{"line": "Al 2p", "layer": "amorphous Al₂O₃", "inner_atoms": 40, "of_which_a_hole_counts_in_the_mean": 3, "shift_eV": "the zero", "Al 2p binding energy from the valence edge of Si, eV": {"HSE06": 74.8, "r²SCAN": 75.07, "PBEsol": 75.21}, "standard_deviation_of_their_initial_state_shifts_in_PBEsol_eV": 0.45, "slope_of_the_layer's_initial_state_shifts_along_z_in_PBEsol_eV_per_nm": 0.68, "part of the line that is screening by the other layers, in the continuum model, eV": -0.11}, {"line": "O 1s", "layer": "amorphous Al₂O₃", "inner_atoms": 62, "of_which_a_hole_counts_in_the_mean": 3, "shift_eV": "the zero", "O 1s binding energy from the valence edge of Si, eV": {"HSE06": 531.23, "r²SCAN": 531.54, "PBEsol": 531.76}, "standard_deviation_of_their_initial_state_shifts_in_PBEsol_eV": 0.49, "slope_of_the_layer's_initial_state_shifts_along_z_in_PBEsol_eV_per_nm": 0.68, "part of the line that is screening by the other layers, in the continuum model, eV": -0.12}], "the_same_atoms_in_the_clean_stack": [{"atom": "Al210", "place": "4.8 Å into the amorphous Al₂O₃ from interface 2", "bonds_angstrom": {"O193": 1.728, "O185": 1.731, "O188": 1.734, "O215": 1.744}, "iao_charge": 1.36, "Al 2p shift, eV": {"HSE06": -0.09, "r²SCAN": -0.12, "PBEsol": -0.08}, "parts_of_PBEsol's_shift_eV": {"initial_state": -0.12, "final_state": 0.04}}, {"atom": "O198", "place": "6.7 Å into the amorphous Al₂O₃ from interface 2", "bonds_angstrom": {"Al162": 1.774, "Al132": 1.904, "Al250": 1.962}, "bond_angles_degrees": [89, 98, 128], "iao_charge": -0.9, "O 1s shift, eV": {"HSE06": -0.64, "r²SCAN": -0.64, "PBEsol": -0.62}, "parts_of_PBEsol's_shift_eV": {"initial_state": -0.44, "final_state": -0.18}}, {"atom": "O188", "place": "5.8 Å into the amorphous Al₂O₃ from interface 2", "bonds_angstrom": {"Al210": 1.734, "Al254": 1.785, "Al218": 2.101}, "bond_angles_degrees": [87, 91, 156], "iao_charge": -0.91, "O 1s shift, eV": {"HSE06": 0.35, "r²SCAN": 0.34, "PBEsol": 0.31}, "parts_of_PBEsol's_shift_eV": {"initial_state": 0.41, "final_state": -0.1}}, {"atom": "O142", "place": "2.3 Å into the amorphous Al₂O₃ from interface 2", "bonds_angstrom": {"Al252": 1.782, "Al182": 1.789, "Al255": 1.904}, "bond_angles_degrees": [95, 105, 146], "iao_charge": -0.92, "O 1s shift, eV": {"HSE06": -0.05, "r²SCAN": -0.08, "PBEsol": -0.06}, "parts_of_PBEsol's_shift_eV": {"initial_state": 0.08, "final_state": -0.14}}], "with_the_defect": [{"charge": "+2", "net_spin_moment_mu_B": 0, "Fermi levels at which our DFT code's HSE06 has it lowest of the charges that stayed at the defect, in eV over the valence edge of Si where that layer comes nearest, in a gap of 1.13 eV": [0.0, 0.26], "place": "3.8 Å into the amorphous Al₂O₃ from interface 2", "new_bonds_angstrom": {"O106–Al170": 1.88, "Al133–O142": 1.88, "Al157–O234": 1.91, "Al161–O233": 2.09, "Al181–O184": 2.16, "O188–Al252": 1.88, "O198–Al252": 1.82, "O201–Al250": 2.08, "Al210–O232": 1.85}, "broken_bonds_angstrom": {"O117–Al182": 2.6, "Al132–O201": 2.48, "O142–Al252": 3.42, "Al157–O232": 2.68, "Al170–O251": 2.81, "O188–Al218": 3.06, "O198–Al250": 2.4}, "atoms_with_a_hole": [{"atom": "Al210", "which": "2.8 Å from the defect's centre", "place": "5.7 Å into the amorphous Al₂O₃ from interface 2", "bonds_angstrom": {"O193": 1.753, "O215": 1.784, "O232": 1.851, "O188": 1.854}, "iao_charge": 1.38}, {"atom": "O198", "which": "4.7 Å from the defect's centre", "place": "6.7 Å into the amorphous Al₂O₃ from interface 2", "bonds_angstrom": {"Al252": 1.823, "Al162": 1.859, "Al132": 2.11}, "bond_angles_degrees": [114, 117, 123], "iao_charge": -0.86, "O 1s shift, eV": {"HSE06": 1.1, "r²SCAN": 1.11, "PBEsol": 1.04}, "parts_of_PBEsol's_shift_eV": {"initial_state": 1.39, "final_state": -0.35}, "change_eV": {"HSE06": 1.74, "r²SCAN": 1.75, "PBEsol": 1.65}, "parts_of_PBEsol's_change_eV": {"initial_state": 1.83, "final_state": -0.18}}, {"atom": "O188", "which": "3.0 Å from the defect's centre", "place": "6.3 Å into the amorphous Al₂O₃ from interface 2", "bonds_angstrom": {"Al254": 1.837, "Al210": 1.854, "Al252": 1.882}, "bond_angles_degrees": [104, 118, 135], "iao_charge": -0.87}, {"atom": "O142", "which": "2.0 Å from the defect's centre", "place": "2.5 Å into the amorphous Al₂O₃ from interface 2", "bonds_angstrom": {"Al182": 1.786, "Al133": 1.88, "Al255": 1.975}, "bond_angles_degrees": [89, 120, 148], "iao_charge": -0.89, "O 1s shift, eV": {"HSE06": 0.62, "r²SCAN": 0.6, "PBEsol": 0.55}, "parts_of_PBEsol's_shift_eV": {"initial_state": 0.93, "final_state": -0.38}, "change_eV": {"HSE06": 0.68, "r²SCAN": 0.68, "PBEsol": 0.61}, "parts_of_PBEsol's_change_eV": {"initial_state": 0.86, "final_state": -0.25}}], "near_atoms_angstrom": {"Al133": [-0.44, 1.01, 1.66], "O142": [1.36, 0.57, 1.39], "O179": [-2.07, 1.03, 0.77], "O208": [1.76, 1.31, -1.58], "O215": [-0.77, -2.59, -0.27], "O193": [-2.11, -0.62, -1.68], "Al210": [-0.91, -1.88, -1.9], "Al252": [2.18, -0.36, -1.8], "O222": [-0.04, 2.64, 1.21], "O188": [0.83, -1.51, -2.42], "O207": [2.69, -1.27, -0.29], "Al172": [-3.1, 0.18, -0.43], "Al182": [2.67, -0.64, 1.53], "Al255": [1.8, 2.5, 1.38], "O124": [-0.63, 0.71, 3.3], "Al194": [0.92, 2.42, -2.66], "Al160": [-2.41, -2.75, 0.92], "O198": [3.7, -0.38, -2.8]}, "PBEsol's initial-state changes of the near atoms' lines, with no hole, eV": {"Al133 2p": 0.82, "O142 1s": 0.86, "O179 1s": 0.83, "O208 1s": 0.28, "O215 1s": 1.34, "O193 1s": 0.51, "Al210 2p": 1.8, "Al252 2p": 1.22, "O222 1s": 0.67, "O188 1s": 1.7, "O207 1s": 0.89, "Al172 2p": 0.56, "Al182 2p": 0.74, "Al255 2p": 0.61, "O124 1s": 0.08, "Al194 2p": 0.36, "Al160 2p": 0.97}}, {"charge": "0", "net_spin_moment_mu_B": 0, "Fermi levels at which our DFT code's HSE06 has it lowest of the charges that stayed at the defect, in eV over the valence edge of Si where that layer comes nearest, in a gap of 1.13 eV": [0.26, 1.13], "place": "3.8 Å into the amorphous Al₂O₃ from interface 2", "new_bonds_angstrom": {"Al133–O142": 2.02, "Al133–Al210": 2.66, "O188–Al252": 1.85, "O195–Al226": 2.06, "O198–Al252": 1.82}, "broken_bonds_angstrom": {"O117–Al182": 2.73, "O142–Al252": 3.5, "O188–Al218": 3.02, "O198–Al250": 2.33}, "atoms_with_a_hole": [{"atom": "Al210", "which": "1.3 Å from the defect's centre", "place": "4.6 Å into the amorphous Al₂O₃ from interface 2", "bonds_angstrom": {"O193": 1.807, "O215": 1.818, "O188": 1.962, "Al133": 2.659}, "iao_charge": 0.83, "Al 2p shift, eV": {"HSE06": -0.78, "r²SCAN": -0.85, "PBEsol": -0.68}, "parts_of_PBEsol's_shift_eV": {"initial_state": -0.12, "final_state": -0.56}, "change_eV": {"HSE06": -0.69, "r²SCAN": -0.74, "PBEsol": -0.59}, "parts_of_PBEsol's_change_eV": {"initial_state": -0.01, "final_state": -0.58}, "size_check_eV": -0.01}, {"atom": "O198", "which": "4.8 Å from the defect's centre", "place": "6.5 Å into the amorphous Al₂O₃ from interface 2", "bonds_angstrom": {"Al252": 1.823, "Al162": 1.876, "Al132": 2.146}, "bond_angles_degrees": [109, 121, 122], "iao_charge": -0.86, "O 1s shift, eV": {"HSE06": 0.48, "r²SCAN": 0.48, "PBEsol": 0.44}, "parts_of_PBEsol's_shift_eV": {"initial_state": 0.82, "final_state": -0.38}, "change_eV": {"HSE06": 1.12, "r²SCAN": 1.12, "PBEsol": 1.06}, "parts_of_PBEsol's_change_eV": {"initial_state": 1.26, "final_state": -0.2}, "size_check_eV": 0.19}, {"atom": "O188", "which": "2.8 Å from the defect's centre", "place": "6.0 Å into the amorphous Al₂O₃ from interface 2", "bonds_angstrom": {"Al254": 1.847, "Al252": 1.848, "Al210": 1.962}, "bond_angles_degrees": [103, 121, 133], "iao_charge": -0.87, "O 1s shift, eV": {"HSE06": 0.76, "r²SCAN": 0.75, "PBEsol": 0.67}, "parts_of_PBEsol's_shift_eV": {"initial_state": 1.15, "final_state": -0.48}, "change_eV": {"HSE06": 0.41, "r²SCAN": 0.41, "PBEsol": 0.35}, "parts_of_PBEsol's_change_eV": {"initial_state": 0.73, "final_state": -0.38}, "size_check_eV": 0.08}, {"atom": "O142", "which": "2.4 Å from the defect's centre", "place": "2.3 Å into the amorphous Al₂O₃ from interface 2", "bonds_angstrom": {"Al182": 1.722, "Al255": 1.844, "Al133": 2.017}, "bond_angles_degrees": [93, 132, 133], "iao_charge": -0.91, "O 1s shift, eV": {"HSE06": -1.07, "r²SCAN": -1.06, "PBEsol": -0.99}, "parts_of_PBEsol's_shift_eV": {"initial_state": -0.59, "final_state": -0.4}, "change_eV": {"HSE06": -1.02, "r²SCAN": -0.98, "PBEsol": -0.93}, "parts_of_PBEsol's_change_eV": {"initial_state": -0.66, "final_state": -0.27}, "size_check_eV": 0.09}], "near_atoms_angstrom": {"Al210": [-0.35, -1.03, -0.74], "Al133": [-0.3, 0.72, 1.27], "O142": [1.69, 0.69, 1.56], "O179": [-2.2, 1.04, 0.79], "O193": [-1.94, -0.72, -1.55], "O222": [0.0, 2.46, 1.01], "O215": [-0.72, -2.65, 0.0], "O188": [0.95, -1.44, -2.15], "O208": [2.0, 1.37, -1.61], "Al252": [2.37, -0.33, -1.72], "O207": [2.84, -1.22, -0.21], "O124": [-0.56, 0.57, 3.0], "Al172": [-3.08, 0.14, -0.43], "Al182": [2.85, -0.58, 1.57], "Al255": [1.84, 2.52, 1.39], "Al194": [1.0, 2.39, -2.64], "O217": [-3.46, -1.37, 0.62], "O198": [3.9, -0.45, -2.7]}, "PBEsol's initial-state changes of the near atoms' lines, with no hole, eV": {"Al210 2p": -0.01, "Al133 2p": -0.68, "O142 1s": -0.66, "O179 1s": -0.76, "O193 1s": -0.26, "O222 1s": -0.25, "O215 1s": 0.28, "O188 1s": 0.73, "O208 1s": -0.13, "Al252 2p": 0.48, "O207 1s": 0.15, "O124 1s": -0.8, "Al172 2p": -0.45, "Al182 2p": -0.46, "Al255 2p": -0.27, "Al194 2p": 0.01, "O217 1s": -0.14}}], "agreement_of_the_functionals_on_the_changes": {"margin": 0.1, "all methods": {"on_each_atom's_sign": {"agree": 6, "disagree": 0}, "on_each_pair's_order": {"agree": 15, "disagree": 0}}, "r²SCAN against HSE06": {"on_each_atom's_sign": {"agree": 6, "disagree": 0}, "on_each_pair's_order": {"agree": 15, "disagree": 0}, "mean_difference": 0.0, "mean_absolute_difference_as_percent_of_the_mean_size": 1.8, "mean_absolute_difference_in_changes_between_atoms_as_percent_of_their_mean_size": 2.5}, "PBEsol against HSE06": {"on_each_atom's_sign": {"agree": 6, "disagree": 0}, "on_each_pair's_order": {"agree": 15, "disagree": 0}, "mean_difference": -0.015, "mean_absolute_difference_as_percent_of_the_mean_size": 8.3, "mean_absolute_difference_in_changes_between_atoms_as_percent_of_their_mean_size": 7.3}}, "median minutes for one hole on 32 CPUs, with each functional starting from the last one's orbitals": {"PBEsol": 3.0, "r²SCAN": 4.1, "HSE06": 20.3}, "run_times": ["single points of the ground state in VASP, in PBEsol, then r²SCAN, then HSE06, 3 runs (254 to 255 atoms): 1,375 to 2,493 s each on 32 vCPUs (AMD EPYC, Intel Xeon).", "single points with a core hole in VASP, in PBEsol, then r²SCAN, then HSE06, 18 runs (254 to 255 atoms): 1,136 to 10,036 s each on 32 vCPUs (AMD EPYC, Intel Xeon).", "single points with a core hole and no empty bands in VASP, from PBEsol's ground state, in PBEsol, then r²SCAN (254 atoms): 620 s on 32 vCPUs (AMD EPYC).", "single points with a core hole and no empty bands in VASP, from PBEsol's ground state, in PBEsol (254 atoms): 271 s on 32 vCPUs (AMD EPYC)."]}